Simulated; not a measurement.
{"formula": "C6H8KNO4", "space_group": "C2/c", "property": "Bader charges", "method": {"name": "r²SCAN+rVV10, with Bader's analysis of the density", "program": "our DFT code", "known_error": "In our tests on over 100 crystals, our DFT code's and VASP's mean charges of an element differed by 0.01 e in the median, and by about 0.3 e at most, in perchlorates, where our DFT code's match a calculation with all the electrons."}, "notes": ["Sites are numbered by element in the order of the structure's list, and are given only where an element's atoms differ by 0.05 e or more.", "A Bader charge is not an oxidation state: in a salt it's usually smaller, and in an alloy it also counts how the atoms share the space.", "Our own script averages the atoms' charges, and gives any maximum of the density on a bond between two like atoms of a non-metal or metalloid to those atoms.", "The remaining notes are on the crystal's structure and ground state.", "The gap in r²SCAN+rVV10 is typically 20 to 30% too narrow, by our tests."], "structure": {"cell": {"a": 23.589, "b": 5.223, "c": 14.166, "beta": 114.64}, "sites": [["K", "8f", 0.2304, 0.0747, 0.3882], ["C", "8f", 0.047, 0.4281, 0.9188], ["C", "8f", 0.0651, 0.1077, 0.157], ["C", "8f", 0.1133, 0.0942, 0.673], ["C", "8f", 0.1246, 0.2705, 0.5133], ["C", "8f", 0.1283, 0.2726, 0.7469], ["C", "8f", 0.1441, 0.0978, 0.6005], ["O", "8f", 0.0711, 0.3907, 0.502], ["O", "8f", 0.1492, 0.3137, 0.4537], ["O", "8f", 0.2031, 0.2368, 0.1903], ["O", "8f", 0.2212, 0.0834, 0.0622], ["N", "8f", 0.1902, 0.0752, 0.117], ["H", "8f", 0.0022, 0.369, 0.9157], ["H", "8f", 0.0253, 0.0828, 0.0818], ["H", "8f", 0.0415, 0.4832, 0.3457], ["H", "8f", 0.0481, 0.1, 0.218], ["H", "8f", 0.0786, 0.2647, 0.9348], ["H", "8f", 0.0838, 0.2986, 0.1565], ["H", "8f", 0.1065, 0.2779, 0.8008], ["H", "8f", 0.1631, 0.4168, 0.7557]], "relaxed_in": "r²SCAN+rVV10", "starting_structure": "a measured one from the Crystallography Open Database"}, "values": {"mean_charges_e": {"K": 0.88, "C": 0.38, "O": -0.91, "N": 0.1, "H": 0.05}, "charges_of_unlike_sites_e": {"C1": 0.44, "C2": -0.02, "C3": 0.0, "C4": 1.55, "C5": -0.09, "C6": 0.41, "O1": -1.14, "O2": -1.25, "O3": -0.63, "O4": -0.63, "H1": 0.08, "H2": 0.03, "H3": 0.04, "H4": 0.0, "H5": 0.04, "H6": 0.06, "H7": 0.04, "H8": 0.08}, "mean_basin_volumes_Å3": {"K": 18.8, "C": 9.1, "O": 15.6, "N": 7.6, "H": 6.6}}, "ground_state": {"method": "r²SCAN+rVV10", "program": "our DFT code", "energy_above_hull_meV_per_atom": 360, "magnetic_order": "none"}, "run_times": {"this_property": ["Our DFT code, r²SCAN+rVV10 single point with Bader charges (80 atoms, 60 k-points): 59 s on 16 vCPUs (AMD EPYC)."]}}